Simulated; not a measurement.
{"formula": "BaRuInP", "space_group": "P4/nmm", "property": "plasma frequency and Fermi velocity", "method": {"name": "r²SCAN+rVV10", "program": "The DFT code and BoltzTraP2 26.3.1", "known_error": "In our tests on 28 metals, its plasma frequencies missed the measured ones by 13% in the median and were mostly too high, most of all in the magnets Fe and FeSn, at 1.7 and 2.6 times the measured."}, "notes": ["BoltzTraP2 interpolated the bands from 270 irreducible k-points. The sums over the Fermi surface are at 300 K, without spin–orbit coupling. The plasma frequency is Drude's, unscreened. All electrons are taken to have one mean free path λ, which isn't calculated. Correlations that make electrons heavier are left out."], "structure": {"origin_choice": 2, "cell": {"a": 4.091, "c": 12.107}, "sites": [["Ba", "2c", 0.25, 0.25, 0.2333], ["Ru", "2a", 0.75, 0.25, 0], ["In", "2b", 0.75, 0.25, 0.5], ["P", "2c", 0.25, 0.25, 0.9068]], "relaxed_in": "r²SCAN+rVV10", "starting_structure": "a calculated one from the Alexandria database"}, "values": {"plasma_frequency_eV": 4.7, "rms_fermi_velocity_1e5_m_per_s": 8.98, "resistivity_times_mean_free_path_1e-16_ohm_m2": 22.0, "lowest_plasma_frequency_eV": 1.24, "highest_plasma_frequency_eV": 5.69, "resistivity_times_mean_free_path_along_best_axis_1e-16_ohm_m2": 15.3, "resistivity_times_mean_free_path_along_worst_axis_1e-16_ohm_m2": 179}, "ground_state": {"method": "r²SCAN+rVV10", "program": "dft", "energy_above_hull_meV_per_atom": 116, "magnetic_order": "none"}, "notes_on_the_results": {"notes": ["The plasma frequency is 5.69 eV in the ab plane and 1.24 along c, with a root mean square of 4.70. On their own k-mesh, these sums have 0.27 states per eV and atom at the Fermi level.", "The resistivity times λ is 15.3 × 10⁻¹⁶ Ω m² in the ab plane and 179 along c, with a harmonic mean of 22.0."]}, "run_times": {"this_property": ["r²SCAN+rVV10 single point with band energies (8 atoms, 256 k-points, bands at 50 k-points): 11 s on 4 vCPUs (AMD EPYC).", "r²SCAN+rVV10 single point with band energies, 4 runs (8 atoms, 256 k-points): from 5 s (bands at 112 k-points) to 11 s (bands at 270 k-points) on 16 vCPUs (AMD EPYC), summing to 35 s.", "BoltzTraP2, band interpolation and Boltzmann transport, 3 runs (8 atoms, 8 bands): from 9 s (50 irreducible k-points) to 16 s (270 irreducible k-points) on 4 vCPUs (Intel Xeon), summing to 40 s.", "Together these used 13 vCPU-minutes."]}}